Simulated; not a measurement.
{"material": "amorphous SiO₂/largely crystalline HfO₂ with an oxide layer of 75% Zr and 25% Sc", "family": "dipole layers between amorphous silica and largely crystalline hafnia", "design": {"dopant": "Zr", "codopant": "Sc", "share": 25}, "added_cations_1e14_per_cm2": {"Sc": 1.81, "Zr": 5.44}, "method": "Learned potentials made this structure. NEP89 quenched the two films, and PET-MAD relaxed them, and then, with every mass set to 25 u, melted the middle of the stack at 5000 K, held it at 3200 K for 4.5 ps, cooled it to 1400 K in 9 ps and then to 100 K, and relaxed it. r²SCAN at 500 eV (PAW, Γ point, dipole correction) then relaxed it for up to 12 steps, towards 0.12 eV/Å. Atoms tagged 0 stayed where the potentials put them, and those tagged 2 moved as one body. The undoped stacks' and crystalline oxides' values were calculated beforehand in the DFT code, with the same PAW files. A threshold shift is the vacuum step of a blank, which is the same stack with a layer of HfO₂, less this stack's.", "check_against_measurements": "This method missed its check: for six elements, differences between mean shifts were 0.32 V off, where 0.25 was allowed and predicting no change gives 0.44. That supports a large change's direction, and not its size. The other quantities are unchecked. Measured with Sc alone, in other stacks: −0.05 V for a whole film of its oxide, with fixed charge taken out (Adachi et al., ECS Transactions 11(4), 157, 2007). No measured shift was compared for Zr.", "limits": "There is no silicon channel, gate metal or fixed charge, and the layer was put at the interface by hand. The potentials have no explicit long-range electrostatics. PET-MAD's energies favour large dipoles more than r²SCAN's do, so it probably exaggerates differences between layers. The slab's free faces can set its gap. The melt's height is fixed by an assumed volume for each oxide, which the added thickness mostly repeats.", "note": "This is one small glass. Its step scatters from glass to glass by 0.6 to 1.2 V, depending on the layer, so only the mean of many is a prediction. A state's shares are as the DFT code divides it among the atoms, and another division would give other shares.", "zero_of_the_shifts": "The blank only adds HfO₂ to HfO₂, which should shift nothing, yet its vacuum step lies 0.26 ± 0.05 V from that of the stack with no layer, for an unknown cause. So the zero of these shifts is unsure by about that much, and those from the blank were mostly more negative than the measured ones. This layer's mean shift is negative from the blank and positive from the stack with no layer, so the calculation doesn't show which way it moves a threshold.", "threshold_shift_of_all_cells_V": {"mean": -0.095, "standard_error": 0.066, "cells": 127, "mean_from_the_stack_with_no_layer": 0.167}, "r2SCAN": {"vacuum_step_hafnia_less_silica_eV": -1.255, "slab_gap_eV": 4.469, "highest_filled_state_shares": {"O": 0.95, "Si": 0.0, "Hf": 0.01, "Zr": 0.04, "Sc": 0.0}, "lowest_empty_state_shares": {"O": 0.36, "Si": 0.01, "Hf": 0.19, "Zr": 0.42, "Sc": 0.02}, "threshold_shift_V": -0.364, "largest_force_left_eV_per_angstrom": 0.338, "dopants": {"Sc": {"effective_coordination_number": 5.06, "oxygen_bond_angstrom": 2.106, "share_of_its_oxygens_on_Si": 0.2, "share_of_its_oxygens_on_Hf": 0.8}, "Zr": {"effective_coordination_number": 4.72, "oxygen_bond_angstrom": 2.048, "share_of_its_oxygens_on_Si": 0.36, "share_of_its_oxygens_on_Hf": 0.41}}, "Si_O_Si_bridges": 41, "oxygens_on_one_Si": 14, "O_O_bonds": 0}, "structure_from_the_learned_potentials": {"cell_angstrom": [10.5, 10.5, 29.0], "elements": "O O O O O O Si Si O Si Si O Si Si O O O Si O O O O O Si O Si O O O O O O Si O O Si Si Si O Si O O O O Si O O O Si O O Si Si Si O Si O O O Si O Si O O O Si O O O Si O O O Hf O Hf O O Hf O O O O O Hf Hf O O O O O O Hf O Hf O O O O Hf O O O O O O Hf Hf Hf Hf O O Hf O O O Hf Hf O O O Hf O O O Hf Hf Hf O Hf O O O Hf Hf O O Hf O O O O O Hf O Zr O O O O Sc O O O O Zr O O Zr O Zr Zr O Zr O Sc O", "tags": "01001011010111000000111110000110010111011001010100001110001000111111111121122112221212221211211211112221111212112222212221212222212112111211211111111111111111111111111", "positions_angstrom": [[6.141, 8.973, 7.343], [9.713, 4.517, 11.704], [9.391, 1.949, 9.103], [10.166, 5.298, 6.297], [0.84, 7.789, 9.991], [6.963, 2.756, 8.456], [8.325, 3.172, 9.226], [9.062, 8.356, 13.602], [1.742, 6.793, 5.525], [4.824, 8.773, 10.452], [8.683, 5.002, 6.903], [8.625, 0.182, 11.072], [8.497, 3.587, 12.206], [0.287, 10.047, 15.297], [5.403, 3.307, 6.498], [3.148, 7.397, 7.702], [1.824, 9.548, 8.026], [3.17, 6.574, 6.297], [3.683, 3.306, 8.476], [4.172, 9.455, 9.092], [6.457, 8.915, 10.52], [5.133, 3.026, 12.573], [4.559, 7.199, 10.268], [2.895, 3.544, 9.851], [1.699, 8.341, 12.474], [0.199, 6.823, 6.047], [8.494, 9.266, 6.619], [4.538, 7.1, 5.569], [6.724, 8.22, 5.048], [3.048, 2.142, 10.708], [1.349, 3.167, 12.393], [7.877, 6.436, 6.682], [0.592, 8.653, 8.613], [1.312, 3.955, 9.976], [10.077, 9.801, 9.096], [9.809, 0.623, 10.011], [0.67, 7.464, 11.581], [6.221, 9.374, 14.631], [7.638, 0.006, 8.857], [5.83, 4.49, 12.534], [10.38, 9.157, 16.534], [3.407, 5.007, 6.549], [8.854, 4.558, 8.476], [1.219, 5.939, 11.83], [5.357, 8.448, 5.986], [7.372, 4.404, 13.035], [4.016, 9.436, 6.328], [2.674, 0.825, 12.791], [8.147, 7.855, 5.837], [7.968, 3.675, 6.218], [6.979, 1.038, 6.51], [7.304, 10.127, 7.331], [1.807, 1.722, 11.757], [4.932, 5.67, 9.976], [6.498, 9.73, 16.202], [4.506, 4.257, 7.464], [0.11, 7.644, 7.449], [5.345, 5.358, 8.378], [4.95, 8.31, 14.528], [3.329, 9.028, 7.776], [9.567, 7.525, 5.069], [6.842, 2.643, 6.846], [7.879, 3.157, 10.775], [6.049, 0.887, 10.928], [4.226, 9.411, 11.842], [7.171, 10.367, 10.4], [3.616, 4.845, 10.452], [9.94, 9.679, 13.977], [6.018, 5.164, 11.048], [0.79, 4.422, 11.482], [9.659, 7.804, 12.163], [8.988, 2.44, 13.217], [10.38, 3.604, 23.95], [3.366, 9.367, 18.712], [10.257, 7.788, 19.968], [10.378, 10.294, 22.425], [5.129, 9.176, 22.138], [1.263, 3.71, 15.501], [5.12, 6.767, 19.859], [5.128, 6.454, 21.938], [5.129, 3.924, 22.128], [6.877, 3.605, 23.948], [1.636, 8.393, 18.432], [8.628, 9.18, 22.132], [5.19, 1.506, 19.818], [6.879, 5.043, 22.419], [10.381, 6.41, 23.89], [10.376, 1.161, 23.902], [6.59, 6.443, 16.071], [1.628, 9.174, 22.133], [8.418, 5.359, 18.333], [4.982, 8.179, 18.246], [1.628, 7.702, 23.522], [1.956, 0.517, 18.058], [3.605, 4.226, 18.514], [8.63, 3.929, 22.136], [3.374, 7.899, 20.176], [8.7, 2.856, 18.183], [5.042, 5.455, 13.559], [6.8, 9.304, 18.405], [5.136, 1.203, 21.941], [8.629, 6.457, 21.936], [3.376, 8.85, 23.952], [6.922, 2.566, 20.095], [6.849, 7.901, 19.967], [6.779, 0.023, 20.19], [4.732, 1.116, 12.35], [1.629, 2.455, 23.527], [8.5, 6.716, 19.836], [5.128, 7.704, 23.525], [5.262, 5.364, 18.454], [10.431, 5.298, 20.161], [10.381, 5.041, 22.419], [3.379, 6.408, 23.894], [1.633, 6.452, 21.936], [10.377, 8.852, 23.949], [3.379, 10.289, 22.424], [10.188, 9.224, 18.506], [6.878, 6.411, 23.893], [6.879, 8.853, 23.951], [8.63, 1.209, 21.941], [1.665, 1.572, 19.791], [1.631, 3.922, 22.132], [2.186, 5.726, 18.18], [3.38, 3.602, 23.949], [3.38, 5.04, 22.419], [8.628, 7.707, 23.521], [5.13, 2.457, 23.523], [3.381, 1.16, 23.893], [8.666, 1.464, 19.774], [1.625, 1.202, 21.944], [6.896, 5.349, 20.361], [5.086, 0.207, 18.21], [6.879, 10.295, 22.426], [10.224, 4.157, 18.513], [10.468, 0.073, 20.142], [8.481, 7.965, 18.038], [8.629, 2.456, 23.528], [8.539, 0.042, 18.34], [0.018, 5.737, 17.067], [6.883, 1.162, 23.901], [3.431, 2.646, 19.905], [3.688, 1.739, 15.824], [1.652, 6.811, 19.818], [3.696, 4.885, 16.361], [3.015, 8.925, 13.725], [1.91, 9.974, 15.054], [5.497, 0.234, 14.003], [8.736, 4.411, 15.658], [1.62, 3.116, 18.089], [6.877, 4.032, 18.716], [2.734, 7.059, 14.964], [7.479, 8.836, 13.724], [0.009, 1.156, 15.643], [3.399, 5.324, 20.293], [1.878, 1.959, 16.324], [0.617, 0.992, 10.939], [10.425, 2.611, 19.978], [4.8, 6.285, 15.29], [7.142, 1.996, 15.704], [8.575, 6.276, 16.307], [8.878, 2.549, 15.202], [3.38, 0.108, 20.29], [1.775, 5.561, 16.078], [5.263, 2.795, 18.075], [5.493, 1.293, 16.424], [9.286, 7.198, 14.697]]}, "structure_after_r2SCAN": {"cell_angstrom": [10.5, 10.5, 29.0], "elements": "O O O O O O Si Si O Si Si O Si Si O O O Si O O O O O Si O Si O O O O O O Si O O Si Si Si O Si O O O O Si O O O Si O O Si Si Si O Si O O O Si O Si O O O Si O O O Si O O O Hf O Hf O O Hf O O O O O Hf Hf O O O O O O Hf O Hf O O O O Hf O O O O O O Hf Hf Hf Hf O O Hf O O O Hf Hf O O O Hf O O O Hf Hf Hf O Hf O O O Hf Hf O O Hf O O O O O Hf O Zr O O O O Sc O O O O Zr O O Zr O Zr Zr O Zr O Sc O", "tags": "01001011010111000000111110000110010111011001010100001110001000111111111121122112221212221211211211112221111212112222212221212222212112111211211111111111111111111111111", "positions_angstrom": [[6.141, 8.973, 7.343], [9.72, 4.54, 11.572], [9.391, 1.949, 9.103], [10.166, 5.298, 6.297], [1.078, 7.74, 9.861], [6.963, 2.756, 8.456], [8.323, 3.175, 9.226], [9.218, 8.552, 13.102], [1.742, 6.793, 5.525], [4.851, 8.8, 10.427], [8.683, 5.002, 6.903], [8.621, 0.218, 11.064], [8.537, 3.606, 12.168], [0.438, 10.14, 14.856], [5.403, 3.307, 6.498], [3.148, 7.397, 7.702], [1.824, 9.548, 8.026], [3.17, 6.574, 6.297], [3.683, 3.306, 8.476], [4.172, 9.455, 9.092], [6.473, 8.951, 10.512], [5.163, 3.208, 12.527], [4.549, 7.232, 10.261], [2.923, 3.599, 9.837], [1.784, 8.326, 12.394], [0.199, 6.823, 6.047], [8.494, 9.266, 6.619], [4.538, 7.1, 5.569], [6.724, 8.22, 5.048], [3.075, 2.195, 10.678], [1.369, 3.218, 12.334], [7.877, 6.436, 6.682], [0.592, 8.653, 8.613], [1.346, 4.009, 9.913], [10.077, 9.801, 9.096], [9.815, 0.631, 10.006], [0.801, 7.487, 11.43], [6.485, 9.532, 14.295], [7.638, 0.006, 8.857], [5.916, 4.657, 12.533], [10.46, 9.146, 15.991], [3.407, 5.007, 6.549], [8.854, 4.558, 8.476], [1.241, 5.951, 11.801], [5.357, 8.448, 5.986], [7.449, 4.462, 12.992], [4.016, 9.436, 6.328], [2.729, 0.917, 12.728], [8.147, 7.855, 5.837], [7.968, 3.675, 6.218], [6.979, 1.038, 6.51], [7.304, 10.127, 7.331], [1.822, 1.762, 11.705], [4.967, 5.716, 9.969], [6.983, 9.953, 15.78], [4.506, 4.257, 7.464], [0.11, 7.644, 7.449], [5.345, 5.358, 8.378], [5.188, 8.519, 14.386], [3.329, 9.028, 7.776], [9.567, 7.525, 5.069], [6.842, 2.643, 6.846], [7.861, 3.158, 10.766], [6.031, 0.957, 10.839], [4.276, 9.481, 11.796], [7.166, 10.411, 10.392], [3.675, 4.863, 10.466], [10.162, 9.827, 13.486], [6.09, 5.297, 11.032], [0.793, 4.453, 11.404], [9.746, 7.98, 11.659], [9.081, 2.477, 13.156], [10.724, 3.679, 23.345], [3.683, 9.388, 18.122], [10.574, 7.871, 19.442], [10.722, 10.37, 21.82], [5.472, 9.252, 21.533], [1.117, 3.758, 15.556], [5.463, 6.784, 19.219], [5.472, 6.53, 21.333], [5.473, 4.0, 21.523], [7.22, 3.68, 23.343], [1.956, 8.383, 17.824], [8.972, 9.255, 21.527], [5.533, 1.57, 19.245], [7.222, 5.118, 21.814], [10.724, 6.486, 23.285], [10.72, 1.236, 23.297], [6.984, 6.703, 15.685], [1.971, 9.25, 21.528], [8.826, 5.307, 17.767], [5.274, 8.193, 17.541], [1.971, 7.778, 22.917], [2.213, 0.473, 17.515], [3.877, 4.202, 18.019], [8.973, 4.005, 21.531], [3.714, 7.929, 19.544], [9.449, 2.788, 17.381], [5.212, 5.659, 13.576], [7.137, 9.401, 17.89], [5.48, 1.279, 21.336], [8.972, 6.532, 21.331], [3.719, 8.926, 23.347], [7.356, 2.618, 19.231], [7.138, 7.937, 19.377], [7.048, 0.078, 19.631], [4.76, 1.321, 12.265], [1.972, 2.531, 22.922], [8.822, 6.7, 19.241], [5.471, 7.779, 22.92], [5.542, 5.473, 17.661], [10.751, 5.397, 19.6], [10.724, 5.116, 21.814], [3.723, 6.483, 23.289], [1.976, 6.527, 21.331], [10.72, 8.927, 23.344], [3.722, 10.364, 21.819], [10.533, 9.265, 17.977], [7.221, 6.486, 23.288], [7.222, 8.928, 23.346], [8.973, 1.284, 21.336], [2.032, 1.617, 19.261], [1.974, 3.998, 21.527], [2.216, 5.497, 17.757], [3.723, 3.677, 23.344], [3.723, 5.116, 21.814], [8.971, 7.782, 22.916], [5.474, 2.532, 22.918], [3.725, 1.235, 23.288], [9.129, 1.597, 19.149], [1.968, 1.278, 21.339], [7.157, 5.374, 19.686], [5.373, 0.272, 17.64], [7.222, 10.37, 21.821], [10.761, 4.282, 17.869], [10.835, 0.168, 19.569], [8.799, 8.018, 17.568], [8.972, 2.532, 22.922], [8.889, 0.084, 17.848], [0.347, 6.216, 16.615], [7.226, 1.237, 23.296], [3.786, 2.692, 19.516], [3.925, 1.852, 15.299], [1.913, 6.873, 19.249], [3.782, 4.928, 15.934], [3.188, 8.948, 13.558], [2.088, 10.079, 14.83], [5.781, 0.455, 13.783], [9.118, 4.724, 15.162], [2.117, 2.992, 17.667], [7.165, 4.065, 17.843], [2.999, 7.239, 14.767], [7.648, 9.011, 13.281], [0.214, 1.214, 15.246], [3.804, 5.39, 19.682], [2.124, 1.871, 15.898], [0.646, 1.019, 10.891], [10.814, 2.757, 19.448], [5.089, 6.512, 15.345], [7.319, 2.631, 15.777], [8.968, 6.583, 15.815], [9.191, 2.818, 15.167], [3.708, 0.138, 19.693], [1.937, 5.657, 15.6], [5.403, 2.868, 17.579], [5.777, 1.465, 15.912], [9.531, 7.333, 14.086]]}, "run_times": ["melt and quench of 2 cells with the learned potential PET-MAD, 64 runs (167 atoms): 2,352 to 5,204 s each on 4 vCPUs (AMD EPYC, Intel Xeon).", "r²SCAN relaxation, 128 runs (167 atoms): 99 to 1,208 s each on 16 vCPUs (AMD EPYC, Intel Xeon).", "HSE06 single point, 4 runs (167 atoms): 460 to 646 s each on 16 vCPUs (AMD EPYC)."]}